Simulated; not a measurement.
{"material": "amorphous B₆₀N₂₇H₈Si₅ at 2.475 g/cm³", "family": "covalent amorphous films", "design": {"base": "B", "second": "N", "second_percent": 27, "third": "Si", "third_percent": 5, "fourth": "H", "fourth_percent": 8, "packing": 86}, "nominal_atomic_percent": {"B": 60.0, "H": 8.0, "N": 27.0, "Si": 5.0}, "method": "Learned potentials (NEPs) cooled 6 melts of about 106 atoms (starting temperature 3500 to 4000 K) at 7.6 to 32 K/ps, at the design's density. Of several coolings of each, the amorphous one of lowest energy was annealed by the learned potential PET-MAD. The amorphous ones were 6 from NEP89. r²SCAN+rVV10 then relaxed each glass's atoms at 0 K. Springs hindered gas molecules from forming while it was hot, and where there is Si they also hinder any O from bonding to C or H. The density is an input. So fast a quench leaves far more dangling bonds than a real film has, and the composition may really crystallise or unmix. VASP then calculated the cells in r²SCAN+rVV10 at one k-point, without spin. A learned potential proposes how the ions follow a strain or a field, and directions in which it slides are pinned. That can leave one cell's modulus a fifth too high. The moduli are Voigt's averages, an upper bound. Neighbours are counted within 0.4 Å of the sum of their covalent radii but not across four-membered rings, and their means are over the atoms other than hydrogen. The mean bond length averages each kind of bond's median, and leaves out bonds to hydrogen. The formation energy is from the elements' crystals and molecules, with no correction. The electrons' responses are plain r²SCAN's. The spectrum is of independent electrons on a finer mesh, with the empty bands raised by HSE06's shift. The index is at 633 nm, from ε∞ in a finite field, with that spectrum's dispersion.", "check_against_measurements": {"summary": "Against measurements on deposited films, at their measured densities, this method's mean error, and its root-mean-square error in a change, were: Young's modulus 15% high and 31% (9 cases, and 4 with no value); index 31% high and 76% (10 cases, and 7 with no value); dielectric constant κ 4% low and 23% (13 cases, and 1 with no value). Over amorphous materials of all sorts, they were 1% high and 2% for 50 bond lengths, and 1% high and 13% for 53 coordination numbers. The index did no better than predicting no change. No formation energy or thermal conductivity was compared.", "properties": {"Young's modulus": {"bar": "missed, with an error in a change of 31%, against a bar of 22% and 143% for predicting no change", "least_change_taken_as_resolved": "37%"}, "dielectric constant κ": {"bar": "missed, with an error in a change of 23%, against a bar of 15% and 40% for predicting no change", "least_change_taken_as_resolved": "27%"}, "mean bond length": {"bar": "missed, with an error in a change of 2.7% among films, against a bar of 2% and 22% for predicting no change", "least_change_taken_as_resolved": "4%"}, "mean coordination number": {"bar": "missed, with an error in a change of 13% (15% among films), against a bar of 10% and 69% for predicting no change", "least_change_taken_as_resolved": "17%"}}, "failed": {"refractive index": "an error in a change of 76%, against a bar of 3.5% and 18% for predicting no change"}}, "density_g_per_cm3": {"mean": 2.475, "standard_error": 0.0, "cells": 6}, "youngs_modulus_gpa": {"mean": 282.124, "standard_error": 6.31, "cells": 5}, "mean_coordination": {"mean": 4.303, "standard_error": 0.022, "cells": 6}, "mean_bond_length_angstrom": {"mean": 1.679, "standard_error": 0.004, "cells": 6}, "formation_energy_ev_per_atom": {"mean": -0.365, "standard_error": 0.007, "cells": 6}, "pressure_gpa": {"mean": 2.014, "standard_error": 0.733, "cells": 6}, "neighbours": {"B": {"B": {"number": 3.044, "median_distance_angstrom": 1.772}, "H": {"number": 0.12, "median_distance_angstrom": 1.2}, "N": {"number": 1.326, "median_distance_angstrom": 1.497}, "Si": {"number": 0.217, "median_distance_angstrom": 2.075}}, "H": {"B": {"number": 0.902, "median_distance_angstrom": 1.2}, "N": {"number": 0.216, "median_distance_angstrom": 1.016}, "Si": {"number": 0.059, "median_distance_angstrom": 1.65}}, "N": {"B": {"number": 2.953, "median_distance_angstrom": 1.497}, "H": {"number": 0.064, "median_distance_angstrom": 1.016}, "Si": {"number": 0.343, "median_distance_angstrom": 1.764}}, "Si": {"B": {"number": 2.594, "median_distance_angstrom": 2.075}, "H": {"number": 0.094, "median_distance_angstrom": 1.65}, "N": {"number": 1.844, "median_distance_angstrom": 1.764}}}, "notes_on_the_results": {"remarks": ["Cell 1 gave no elastic constants. The learned potential, which proposes the ions' moves, kept sliding into other minima.", "Cell 1 gave no response to a field. Its ε∞ was very uneven or far too large, as a level in the gap can make it, and is left out.", "Cell 3 gave no response to a field. Its ε∞ was very uneven or far too large, as a level in the gap can make it, and is left out.", "Cell 4 gave no response to a field. Its ε∞ was very uneven or far too large, as a level in the gap can make it, and is left out.", "HSE06's highest filled and lowest empty levels at Γ, which may be a defect's, lie 0.51, 0.67, 1.27, 1.35 eV apart in the cells. It puts the six levels on each side of the gap 0.59 eV further apart, on average, than r²SCAN does."]}, "run_times": ["melt and quenches on learned NEPs in LAMMPS, and an anneal on PET-MAD-S 1.6, 6 runs (103 to 108 atoms): 3,476 to 4,689 s each on 4 vCPUs (AMD EPYC, Intel Xeon).", "r²SCAN+rVV10 relaxation in VASP, 6 runs (103 to 108 atoms): 431 to 1,007 s each on 16 vCPUs (AMD EPYC).", "r²SCAN response to a field in VASP, 4 runs (103 to 108 atoms): 410 to 1,086 s each on 16 vCPUs (AMD EPYC, Intel Xeon).", "r²SCAN+rVV10 force constants in VASP, with no result, 3 runs: 361 to 559 s each on 16 vCPUs (AMD EPYC).", "r²SCAN+rVV10 elastic constants in VASP, with no result: 499 s on 16 vCPUs (AMD EPYC).", "HSE06 levels in VASP, 4 runs (103 to 108 atoms): 48 to 86 s each on 16 vCPUs (AMD EPYC, Intel Xeon).", "r²SCAN optical spectrum in VASP, 4 runs (103 to 108 atoms): 163 to 336 s each on 16 vCPUs (AMD EPYC).", "r²SCAN+rVV10 force constants in VASP (108 atoms): 430 s on 16 vCPUs (AMD EPYC).", "r²SCAN+rVV10 elastic constants in VASP, 5 runs (103 to 108 atoms): 856 to 1,697 s each on 16 vCPUs (AMD EPYC)."]}